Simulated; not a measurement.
{"formula": "HfNb5C4", "space_group": "C2/m", "property": "Bader charges", "method": {"name": "r²SCAN, with Bader's analysis of the density", "program": "our DFT code", "known_error": "In our tests on over 100 crystals, our DFT code's and VASP's mean charges of an element differed by 0.01 e in the median, and by about 0.3 e at most, in perchlorates, where our DFT code's match a calculation with all the electrons."}, "notes": ["Sites are numbered by element in the order of the structure's list, and are given only where an element's atoms differ by 0.05 e or more.", "A Bader charge is not an oxidation state: in a salt it's usually smaller, and in an alloy it also counts how the atoms share the space.", "Our own script averages the atoms' charges, and gives any maximum of the density on a bond between two like atoms of a non-metal or metalloid to those atoms.", "Electrons between the atoms, as in an electride, count as an atom's unless the density has a maximum there.", "The values leave out spin–orbit coupling."], "values": {"mean_charges_e": {"Hf": 1.98, "Nb": 1.16, "C": -1.95}, "charges_of_unlike_sites_e": {"Nb1": 1.22, "Nb2": 1.03, "Nb3": 1.27}, "mean_basin_volumes_Å3": {"Hf": 10.5, "Nb": 15.1, "C": 11.8}}, "structure": {"cell": {"a": 13.793, "b": 3.156, "c": 6.337, "beta": 104.3}, "sites": [["Hf", "2a", 0, 0, 0], ["Nb", "2c", 0, 0, 0.5], ["Nb", "4i", 0.332, 0, 0.6741], ["Nb", "4i", 0.3348, 0, 0.1543], ["C", "4i", 0.1693, 0, 0.088], ["C", "4i", 0.4956, 0, 0.7403]], "relaxed_in": "r²SCAN", "starting_structure": "a calculated one from the Alexandria database"}, "ground_state": {"method": "r²SCAN", "program": "our DFT code", "energy_above_hull_meV_per_atom": 70, "magnetic_order": "none"}, "run_times": {"this_property": ["Our DFT code, r²SCAN single point with Bader charges (10 atoms, 756 k-points): 15 s on 16 vCPUs (AMD EPYC)."]}}